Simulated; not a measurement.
{"formula": "Fe2Pd4Cu3", "space_group": "C2/m", "property": "orbital make-up of the electronic states", "method": {"name": "r²SCAN, with Löwdin's projections of the states", "program": "our DFT code", "known_error": "In our tests on 61 crystals, our DFT code and VASP agreed within 0.05 eV on a centre and 1 point on a share nine times in ten, but another choice of orbitals often changes a share by 10 to 60% of itself, and typically moves a centre by 0.1 eV, or by 0.3 for an early metal's d and 0.7 for a metal's p."}, "notes": ["Our DFT code projects the states on free atoms' orbitals, made orthogonal by Löwdin's method, and our own script averages over energy, so counts and shares are approximate.", "A shell's centre is the mean energy of the middle 80% of its filled states, over all its element's atoms, and its marks are the means around their 10% and 90% points. Its count includes its share of the bonds, so a formally empty shell has one too.", "Energies are from the Fermi level, and states are counted down to −12 eV. A shell may have gaps between its marks, so its centre is a mean and needn't be a level. Weight in a distant band can pull a mark far out, and the centre too.", "Densities of states are of both spins, and are converged to about 5%, except beside narrow peaks and in dips. Those at the Fermi level are averaged over about 0.1 eV, so beside a steep edge they take in its tail.", "The rest of the states lies in shells that aren't named, such as most elements' outer s, or in no orbital, as between the atoms. Most metals' empty p shells aren't projected on, so their neighbours' counts and shares take in part of that weight.", "The remaining notes are on the crystal's structure and ground state.", "r²SCAN puts the magnetic metals Cr, Fe and Co too low in energy beside many of their compounds, so one that has been made can seem unstable, most of all where that element is among its competing phases.", "r²SCAN can give a metal moments that are too large, or that the real one lacks, and can choose the wrong order."], "values": {"filled_shells": {"Fe 3d": {"electrons_per_atom": 6.4, "centre_eV": -3.75, "lower_mark_eV": -5.4, "upper_mark_eV": -1.0}, "Pd 4d": {"electrons_per_atom": 9.4, "centre_eV": -3.3, "lower_mark_eV": -5.3, "upper_mark_eV": -1.3}, "Cu 3d": {"electrons_per_atom": 9.8, "centre_eV": -2.67, "lower_mark_eV": -4.3, "upper_mark_eV": -1.5}}, "states_at_the_fermi_level_per_eV_per_atom": 0.43, "mean_states_per_eV_per_atom_in_ranges_from_the_fermi_level": {"−1.5 to 0 eV": 0.86, "−0.3 to 0 eV": 0.45, "0 to 0.3 eV": 0.4, "0 to 1.5 eV": 0.7}, "shares_at_the_fermi_level_percent": {"Fe 3d": 38, "Pd 4d": 22, "Cu 3d": 9, "the rest": 31}, "states_at_the_fermi_level_per_eV_per_atom_of_its_element": {"Fe 3d": 0.73, "Pd 4d": 0.22, "Cu 3d": 0.11}}, "structure": {"cell": {"a": 8.122, "b": 3.834, "c": 7.926, "beta": 104.27}, "sites": [["Fe", "4i", 0.3281, 0, 0.7744], ["Pd", "4i", 0.0097, 0, 0.3322], ["Pd", "4i", 0.335, 0, 0.1125], ["Cu", "2a", 0, 0, 0], ["Cu", "4i", 0.3361, 0, 0.4506]], "relaxed_in": "r²SCAN", "starting_structure": "a calculated one from the Alexandria database"}, "ground_state": {"method": "r²SCAN", "program": "our DFT code", "energy_above_hull_meV_per_atom": 34, "magnetic_order": "ferromagnetic"}, "notes_on_the_results": {"notes": ["Within 1.5 eV of the Fermi level the density of states, per eV and atom and averaged over about 0.1 eV, is highest (2.01) at the lower end of that range. Within 1.5 eV of the Fermi level it is lowest (0.37) at +0.30 eV."]}, "run_times": {"this_property": ["Our DFT code, r²SCAN single point with density of states (9 atoms, 500 k-points, 3,249-point k-mesh for the density of states, spin-polarised): 2.0 min on 16 vCPUs (AMD EPYC)."]}}